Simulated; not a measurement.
{"formula": "RbLi2PaBr8", "space_group": "C2/m", "property": "band gap", "method": {"name": "HSE06, without phonons or spin–orbit coupling, but for the values that name the coupling", "program": "dft", "known_error": "In our three tests on gaps that end in an empty f level, HSE06 without spin–orbit coupling lay 0 to 1.1 eV above the measured optical gap."}, "notes": ["The change that spin–orbit coupling makes to the gap is from HSE06 made self-consistent with it.", "Coordinates of k are in the reciprocal axes of the conventional cell.", "The remaining notes are on the crystal's structure and ground state.", "Few compounds of Pa have been made, so a missing competing phase is likelier than usual."], "caution": "The crystal's structure or ground state is in some doubt; see the notes after the results.", "structure": {"cell": {"a": 11.222, "b": 9.959, "c": 9.387, "beta": 122.12}, "sites": [["Rb", "2a", 0, 0, 0], ["Li", "4i", 0.4073, 0, 0.5727], ["Pa", "2c", 0, 0, 0.5], ["Br", "4i", 0.2796, 0, 0.7484], ["Br", "4i", 0.3368, 0, 0.2775], ["Br", "8j", 0.0535, 0.1917, 0.3381]], "relaxed_in": "r²SCAN+rVV10", "starting_structure": "a calculated one from the Alexandria database"}, "values": {"band_gap_eV": 2.58, "gap_type": "direct", "valence_top_at": "zone-boundary point k = (0, 0, 0.5)", "conduction_bottom_at": "zone-boundary point k = (0, 0, 0.5)", "least_direct_gap_eV": 2.58, "band_gap_with_spin_orbit_eV": 2.37, "gap_type_with_spin_orbit": "indirect, but nearly direct", "least_direct_gap_with_spin_orbit_eV": 2.38}, "ground_state": {"method": "r²SCAN+rVV10", "program": "dft", "energy_above_hull_meV_per_atom": 97, "band_gap_eV": 1.39, "band_gap_with_spin_orbit_eV": 1.23, "magnetic_order": "none"}, "notes_on_the_results": {"notes": ["The remaining notes are on the crystal's structure and ground state.", "The crystal's relaxation moved far from the starting structure."]}, "run_times": {"this_property": ["HSE06 single point with band energies (12 atoms, 36 k-points, bands at 4 k-points): 85 s on 32 vCPUs (Intel Xeon).", "HSE06 single point with band energies (12 atoms, 12 k-points, bands at 2 k-points): 50 s on 16 vCPUs (Intel Xeon).", "HSE06+SOC single point with band energies (12 atoms, 12 k-points, bands at 2 k-points): 8.3 min on 16 vCPUs (Intel Xeon).", "Together these used 3.2 vCPU-hours."]}}